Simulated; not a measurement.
{"material": "amorphous SiO₂/largely crystalline HfO₂ with an oxide layer of 50% Ce and 50% Sr", "family": "dipole layers between amorphous silica and largely crystalline hafnia", "design": {"dopant": "Sr", "codopant": "Ce", "share": 50}, "added_cations_1e14_per_cm2": {"Ce": 3.63, "Sr": 3.63}, "method": "Learned potentials made this structure. NEP89 quenched the two films, and PET-MAD relaxed them, and then, with every mass set to 25 u, melted the middle of the stack at 5000 K, held it at 3200 K for 4.5 ps, cooled it to 1400 K in 9 ps and then to 100 K, and relaxed it. r²SCAN at 500 eV (PAW, Γ point, dipole correction) then relaxed it for up to 12 steps, towards 0.12 eV/Å. Atoms tagged 0 stayed where the potentials put them, and those tagged 2 moved as one body. The undoped stacks' and crystalline oxides' values were calculated beforehand in the DFT code, with the same PAW files. A threshold shift is the vacuum step of a blank, which is the same stack with a layer of HfO₂, less this stack's.", "check_against_measurements": "This method missed its check: for six elements, differences between mean shifts were 0.32 V off, where 0.25 was allowed and predicting no change gives 0.44. That supports a large change's direction, and not its size. The other quantities are unchecked. No measured shift was compared for Ce. Measured with Sr alone, in other stacks: the most negative of five caps of unknown dose (Kirsch et al., Applied Physics Letters, 2008), whose shifts were 0.25 to 0.6 V in size (Sivasubramani et al., VLSI Symposium 2007).", "limits": "There is no silicon channel, gate metal or fixed charge, and the layer was put at the interface by hand. The potentials have no explicit long-range electrostatics. PET-MAD's energies favour large dipoles more than r²SCAN's do, so it probably exaggerates differences between layers. The slab's free faces can set its gap. The melt's height is fixed by an assumed volume for each oxide, which the added thickness mostly repeats.", "note": "This is one small glass. Its step scatters from glass to glass by 0.6 to 1.2 V, depending on the layer, so only the mean of many is a prediction. A state's shares are as the DFT code divides it among the atoms, and another division would give other shares.", "zero_of_the_shifts": "The blank only adds HfO₂ to HfO₂, which should shift nothing, yet its vacuum step lies 0.26 ± 0.05 V from that of the stack with no layer, for an unknown cause. So the zero of these shifts is unsure by about that much, and those from the blank were mostly more negative than the measured ones.", "threshold_shift_of_all_cells_V": {"mean": -0.709, "standard_error": 0.071, "cells": 123, "mean_from_the_stack_with_no_layer": -0.44}, "r2SCAN": {"vacuum_step_hafnia_less_silica_eV": -2.084, "slab_gap_eV": 0.67, "highest_filled_state_shares": {"O": 0.94, "Si": 0.04, "Hf": 0.0, "Ce": 0.0, "Sr": 0.01}, "lowest_empty_state_shares": {"O": 0.04, "Si": 0.0, "Hf": 0.0, "Ce": 0.96, "Sr": 0.0}, "threshold_shift_V": 0.696, "largest_force_left_eV_per_angstrom": 0.102, "dopants": {"Ce": {"effective_coordination_number": 5.51, "oxygen_bond_angstrom": 2.274, "share_of_its_oxygens_on_Si": 0.58, "share_of_its_oxygens_on_Hf": 0.54}, "Sr": {"effective_coordination_number": 5.54, "oxygen_bond_angstrom": 2.535, "share_of_its_oxygens_on_Si": 0.55, "share_of_its_oxygens_on_Hf": 0.59}}, "Si_O_Si_bridges": 37, "oxygens_on_one_Si": 22, "O_O_bonds": 0}, "structure_from_the_learned_potentials": {"cell_angstrom": [10.5, 10.5, 29.0], "elements": "O O O Si O O Si Si O O O O O O Si O O Si Si O O O Si O O Si Si Si Si O O O Si Si O O O O O O O O O Si O Si O O O O O O Si Si Si O Si O Si O Si O O Si O Si Si O O O O O O O Hf O O O Hf O O O Hf O O O O Hf Hf Hf O Hf Hf Hf O Hf Hf O Hf O Hf Hf O O O Hf Hf O O O O O Hf O O O Hf O O O Hf Hf O Hf O Hf Hf O O O O O O O O O Hf O O O O O O O O Ce Sr O O O O Ce Sr O O Sr Sr O O O O Ce O Ce", "tags": "00101011101100111000011000001111010101111000110011001100011111110000110021212221121112122211212111211121221221111212221222212111111222112222121211111111111111111111", "positions_angstrom": [[1.993, 1.491, 8.708], [4.124, 2.274, 7.311], [2.853, 7.538, 11.798], [9.264, 4.665, 5.787], [9.046, 9.239, 10.24], [5.684, 2.677, 5.28], [4.96, 9.039, 9.063], [2.854, 3.384, 11.384], [9.894, 0.601, 13.391], [8.797, 4.752, 7.342], [8.923, 8.443, 15.875], [0.731, 5.824, 9.56], [2.145, 7.383, 7.772], [10.11, 0.345, 8.464], [6.172, 6.218, 9.585], [6.804, 6.751, 14.73], [3.303, 3.297, 9.787], [0.971, 0.713, 7.701], [4.201, 2.12, 5.706], [4.209, 0.537, 5.344], [8.827, 8.846, 5.797], [4.138, 2.858, 12.302], [8.707, 10.355, 9.077], [0.707, 1.694, 6.418], [6.186, 9.282, 5.776], [2.077, 8.446, 6.539], [9.853, 7.606, 6.107], [4.667, 9.713, 6.164], [8.255, 3.296, 16.449], [7.593, 7.574, 18.42], [7.363, 6.459, 10.625], [6.619, 4.892, 8.683], [0.854, 7.152, 8.736], [7.836, 2.414, 10.7], [7.365, 2.613, 7.411], [2.772, 4.975, 11.812], [4.688, 10.034, 7.753], [4.728, 5.962, 10.356], [9.941, 7.679, 12.082], [0.895, 8.405, 9.751], [5.556, 6.302, 17.32], [10.065, 7.369, 7.733], [2.804, 2.816, 5.133], [7.881, 3.848, 8.328], [3.463, 8.974, 9.755], [4.469, 2.714, 13.945], [1.689, 9.894, 7.143], [1.978, 3.761, 7.41], [8.394, 2.688, 12.186], [5.69, 7.594, 8.723], [3.549, 8.567, 5.863], [7.71, 10.076, 7.8], [0.144, 4.288, 14.828], [3.844, 6.196, 11.671], [2.926, 2.761, 8.278], [8.186, 3.61, 5.114], [1.425, 3.113, 6.024], [5.869, 9.747, 10.207], [10.108, 9.252, 16.632], [2.225, 9.568, 14.674], [2.754, 9.083, 11.21], [8.17, 0.99, 10.061], [6.245, 2.489, 10.641], [10.423, 8.744, 10.992], [9.304, 6.249, 5.37], [7.235, 2.443, 5.788], [7.643, 9.903, 6.189], [7.726, 0.898, 5.498], [8.615, 3.469, 9.707], [1.619, 2.507, 11.908], [0.268, 4.088, 5.454], [0.856, 7.983, 5.555], [8.338, 4.823, 23.834], [2.776, 6.964, 17.867], [1.794, 3.07, 23.458], [1.371, 1.73, 19.582], [8.336, 1.324, 23.829], [0.323, 10.072, 22.072], [9.709, 8.321, 22.359], [3.965, 1.262, 20.14], [7.203, 5.102, 19.604], [0.321, 3.073, 22.07], [8.095, 1.357, 13.667], [9.66, 9.943, 18.058], [9.606, 4.692, 20.289], [3.046, 10.078, 21.874], [4.741, 9.15, 17.017], [1.795, 10.072, 23.46], [1.795, 6.57, 23.453], [7.046, 6.571, 23.461], [3.578, 10.191, 12.071], [8.305, 3.156, 19.739], [4.461, 8.323, 22.356], [2.385, 0.041, 19.833], [3.089, 8.323, 23.826], [2.791, 8.792, 16.391], [2.744, 7.013, 19.876], [6.969, 4.209, 16.811], [7.042, 3.071, 23.458], [5.888, 1.926, 13.785], [5.608, 4.467, 18.493], [8.718, 6.433, 19.734], [0.646, 1.322, 23.886], [4.019, 3.284, 18.088], [3.089, 4.821, 23.824], [9.709, 1.322, 22.358], [8.453, 9.965, 19.647], [5.898, 8.325, 23.886], [5.571, 3.07, 22.068], [1.202, 9.622, 11.691], [0.178, 0.128, 15.934], [3.3, 1.783, 14.56], [5.639, 8.156, 18.419], [3.048, 6.573, 21.87], [4.501, 8.084, 20.076], [5.574, 6.573, 22.071], [4.456, 1.321, 22.358], [0.648, 4.824, 23.884], [1.085, 5.36, 15.647], [8.297, 10.072, 21.875], [7.044, 10.072, 23.458], [9.707, 4.822, 22.359], [8.339, 8.322, 23.832], [2.732, 3.402, 19.596], [0.648, 8.319, 23.884], [1.174, 5.695, 17.592], [4.904, 6.059, 14.912], [6.537, 2.695, 19.02], [9.37, 8.294, 20.3], [9.106, 1.307, 20.187], [4.318, 4.826, 20.15], [8.296, 6.572, 21.876], [0.323, 6.571, 22.064], [5.897, 4.821, 23.883], [4.837, 6.368, 12.939], [9.769, 6.127, 17.993], [4.46, 4.821, 22.354], [5.895, 1.321, 23.884], [3.042, 3.067, 21.871], [3.088, 1.323, 23.834], [1.746, 5.257, 19.616], [8.293, 3.075, 21.874], [3.37, 7.194, 15.248], [5.575, 10.073, 22.065], [9.139, 4.431, 15.612], [5.434, 0.775, 11.683], [9.723, 5.207, 11.181], [9.1, 2.9, 17.808], [4.57, 4.132, 14.723], [10.498, 4.966, 13.412], [0.567, 2.748, 15.127], [7.985, 6.528, 16.407], [1.216, 7.194, 13.829], [0.834, 8.167, 16.715], [8.03, 1.969, 15.593], [5.085, 1.07, 17.846], [7.407, 7.981, 12.398], [1.711, 8.618, 19.992], [2.521, 10.484, 17.815], [1.444, 3.649, 17.78], [6.597, 9.907, 19.003], [1.456, 0.9, 13.622], [7.113, 10.369, 12.814], [0.681, 1.72, 17.295]]}, "structure_after_r2SCAN": {"cell_angstrom": [10.5, 10.5, 29.0], "elements": "O O O Si O O Si Si O O O O O O Si O O Si Si O O O Si O O Si Si Si Si O O O Si Si O O O O O O O O O Si O Si O O O O O O Si Si Si O Si O Si O Si O O Si O Si Si O O O O O O O Hf O O O Hf O O O Hf O O O O Hf Hf Hf O Hf Hf Hf O Hf Hf O Hf O Hf Hf O O O Hf Hf O O O O O Hf O O O Hf O O O Hf Hf O Hf O Hf Hf O O O O O O O O O Hf O O O O O O O O Ce Sr O O O O Ce Sr O O Sr Sr O O O O Ce O Ce", "tags": "00101011101100111000011000001111010101111000110011001100011111110000110021212221121112122211212111211121221221111212221222212111111222112222121211111111111111111111", "positions_angstrom": [[1.993, 1.491, 8.708], [4.124, 2.274, 7.311], [2.94, 7.614, 11.744], [9.264, 4.665, 5.787], [9.031, 9.267, 10.225], [5.684, 2.677, 5.28], [4.975, 9.049, 9.047], [2.91, 3.464, 11.349], [9.906, 0.652, 13.308], [8.797, 4.752, 7.342], [9.092, 8.684, 15.651], [0.757, 5.844, 9.586], [2.145, 7.383, 7.772], [10.11, 0.345, 8.464], [6.182, 6.242, 9.494], [6.952, 6.957, 14.556], [3.345, 3.312, 9.768], [0.971, 0.713, 7.701], [4.201, 2.12, 5.706], [4.209, 0.537, 5.344], [8.827, 8.846, 5.797], [4.175, 2.922, 12.288], [8.7, 10.384, 9.06], [0.707, 1.694, 6.418], [6.186, 9.282, 5.776], [2.077, 8.446, 6.539], [9.853, 7.606, 6.107], [4.667, 9.713, 6.164], [8.389, 3.489, 16.258], [7.79, 7.791, 18.147], [7.374, 6.499, 10.526], [6.614, 4.891, 8.642], [0.854, 7.152, 8.736], [7.853, 2.447, 10.681], [7.365, 2.613, 7.411], [2.852, 5.047, 11.785], [4.688, 10.034, 7.753], [4.734, 5.994, 10.25], [9.918, 7.734, 12.053], [0.882, 8.431, 9.724], [5.731, 6.526, 17.079], [10.065, 7.369, 7.733], [2.804, 2.816, 5.133], [7.881, 3.848, 8.328], [3.46, 9.01, 9.694], [4.518, 2.816, 13.928], [1.689, 9.894, 7.143], [1.978, 3.761, 7.41], [8.39, 2.735, 12.168], [5.706, 7.624, 8.65], [3.549, 8.567, 5.863], [7.71, 10.076, 7.8], [0.245, 4.428, 14.617], [3.917, 6.261, 11.594], [2.926, 2.761, 8.278], [8.186, 3.61, 5.114], [1.425, 3.113, 6.024], [5.86, 9.717, 10.241], [10.294, 9.466, 16.412], [2.345, 9.637, 14.457], [2.758, 9.146, 11.14], [8.158, 1.017, 10.047], [6.262, 2.55, 10.613], [10.417, 8.783, 10.959], [9.304, 6.249, 5.37], [7.235, 2.443, 5.788], [7.643, 9.903, 6.189], [7.726, 0.898, 5.498], [8.643, 3.483, 9.69], [1.673, 2.575, 11.851], [0.268, 4.088, 5.454], [0.856, 7.983, 5.555], [8.55, 5.081, 23.581], [2.936, 7.153, 17.618], [2.006, 3.328, 23.205], [1.587, 1.923, 19.355], [8.548, 1.582, 23.577], [0.535, 10.33, 21.82], [9.921, 8.579, 22.106], [4.182, 1.513, 19.876], [7.387, 5.347, 19.382], [0.533, 3.331, 21.818], [8.132, 1.407, 13.632], [9.844, 10.218, 17.806], [9.805, 4.955, 20.037], [3.258, 10.336, 21.622], [4.922, 9.373, 16.749], [2.007, 10.329, 23.208], [2.007, 6.828, 23.201], [7.258, 6.829, 23.209], [3.528, 10.327, 11.961], [8.504, 3.416, 19.502], [4.673, 8.581, 22.104], [2.635, 0.258, 19.569], [3.301, 8.581, 23.574], [2.964, 8.941, 16.171], [2.991, 7.218, 19.622], [7.128, 4.453, 16.585], [7.254, 3.328, 23.206], [5.93, 2.014, 13.785], [5.797, 4.711, 18.274], [8.896, 6.689, 19.49], [0.858, 1.58, 23.634], [4.224, 3.518, 17.86], [3.301, 5.078, 23.572], [9.921, 1.579, 22.106], [8.649, 10.235, 19.404], [6.11, 8.583, 23.634], [5.783, 3.328, 21.816], [1.202, 9.642, 11.657], [0.412, 0.317, 15.706], [3.351, 1.911, 14.583], [5.856, 8.426, 18.149], [3.26, 6.831, 21.618], [4.74, 8.325, 19.802], [5.786, 6.831, 21.819], [4.668, 1.578, 22.106], [0.86, 5.082, 23.631], [1.129, 5.519, 15.471], [8.509, 10.33, 21.623], [7.256, 10.329, 23.206], [9.919, 5.08, 22.106], [8.551, 8.579, 23.579], [2.937, 3.613, 19.361], [0.86, 8.577, 23.632], [1.337, 5.885, 17.398], [5.062, 6.185, 14.79], [6.753, 2.935, 18.744], [9.554, 8.556, 20.042], [9.318, 1.569, 19.926], [4.502, 5.094, 19.906], [8.508, 6.829, 21.623], [0.535, 6.829, 21.812], [6.109, 5.079, 23.631], [4.972, 6.45, 12.809], [9.914, 6.319, 17.737], [4.672, 5.079, 22.102], [6.107, 1.579, 23.632], [3.254, 3.325, 21.619], [3.3, 1.581, 23.582], [1.938, 5.478, 19.4], [8.505, 3.333, 21.622], [3.521, 7.304, 15.07], [5.787, 10.33, 21.813], [9.208, 4.571, 15.303], [5.424, 0.859, 11.652], [9.619, 5.321, 11.098], [9.325, 3.195, 17.58], [4.661, 4.265, 14.651], [10.677, 5.057, 13.182], [0.652, 2.899, 14.97], [8.191, 6.732, 16.168], [1.313, 7.294, 13.66], [0.987, 8.36, 16.548], [8.092, 2.082, 15.558], [5.309, 1.33, 17.483], [7.371, 8.139, 12.193], [1.962, 8.826, 19.761], [2.702, 10.69, 17.557], [1.671, 3.847, 17.568], [6.812, 10.163, 18.71], [1.523, 0.976, 13.478], [7.099, 10.474, 12.77], [0.875, 1.929, 17.075]]}, "run_times": ["melt and quench of 2 cells with the learned potential PET-MAD, 64 runs (164 atoms): 2,319 to 6,924 s each on 4 vCPUs (AMD EPYC, Intel Xeon).", "r²SCAN relaxation, 128 runs (164 atoms): 512 to 8,379 s each on 16 vCPUs (AMD EPYC, Intel Xeon).", "HSE06 single point, 4 runs (164 atoms): 915 to 1,430 s each on 16 vCPUs (Intel Xeon)."]}